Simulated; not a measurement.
{"material": "amorphous SiO₂/largely crystalline HfO₂ with an oxide layer of 75% Lu and 25% Rb", "family": "dipole layers between amorphous silica and largely crystalline hafnia", "design": {"dopant": "Rb", "codopant": "Lu", "share": 75}, "added_cations_1e14_per_cm2": {"Lu": 5.44, "Rb": 1.81}, "method": "Learned potentials made this structure. NEP89 quenched the two films, and PET-MAD relaxed them, and then, with every mass set to 25 u, melted the middle of the stack at 5000 K, held it at 3200 K for 4.5 ps, cooled it to 1400 K in 9 ps and then to 100 K, and relaxed it. r²SCAN at 500 eV (PAW, Γ point, dipole correction) then relaxed it for up to 12 steps, towards 0.12 eV/Å. Atoms tagged 0 stayed where the potentials put them, and those tagged 2 moved as one body. The undoped stacks' and crystalline oxides' values were calculated beforehand in the DFT code, with the same PAW files. A threshold shift is the vacuum step of a blank, which is the same stack with a layer of HfO₂, less this stack's.", "check_against_measurements": "This method missed its check: for six elements, differences between mean shifts were 0.32 V off, where 0.25 was allowed and predicting no change gives 0.44. That supports a large change's direction, and not its size. The other quantities are unchecked. No measured shift was compared for Lu. No measured shift was compared for Rb.", "limits": "There is no silicon channel, gate metal or fixed charge, and the layer was put at the interface by hand. The potentials have no explicit long-range electrostatics. PET-MAD's energies favour large dipoles more than r²SCAN's do, so it probably exaggerates differences between layers. The slab's free faces can set its gap. The melt's height is fixed by an assumed volume for each oxide, which the added thickness mostly repeats.", "note": "This is one small glass. Its step scatters from glass to glass by 0.6 to 1.2 V, depending on the layer, so only the mean of many is a prediction. A state's shares are as the DFT code divides it among the atoms, and another division would give other shares.", "zero_of_the_shifts": "The blank only adds HfO₂ to HfO₂, which should shift nothing, yet its vacuum step lies 0.26 ± 0.05 V from that of the stack with no layer, for an unknown cause. So the zero of these shifts is unsure by about that much, and those from the blank were mostly more negative than the measured ones.", "threshold_shift_of_all_cells_V": {"mean": -0.663, "standard_error": 0.092, "cells": 127, "mean_from_the_stack_with_no_layer": -0.401}, "r2SCAN": {"vacuum_step_hafnia_less_silica_eV": -0.331, "slab_gap_eV": 4.067, "highest_filled_state_shares": {"O": 0.96, "Si": 0.0, "Hf": 0.04, "Lu": 0.0, "Rb": 0.0}, "lowest_empty_state_shares": {"O": 0.53, "Si": 0.02, "Hf": 0.37, "Lu": 0.05, "Rb": 0.04}, "threshold_shift_V": -1.292, "largest_force_left_eV_per_angstrom": 0.263, "dopants": {"Lu": {"effective_coordination_number": 4.89, "oxygen_bond_angstrom": 2.168, "share_of_its_oxygens_on_Si": 0.36, "share_of_its_oxygens_on_Hf": 0.64}, "Rb": {"effective_coordination_number": 3.85, "oxygen_bond_angstrom": 2.934, "share_of_its_oxygens_on_Si": 0.67, "share_of_its_oxygens_on_Hf": 0.22}}, "Si_O_Si_bridges": 44, "oxygens_on_one_Si": 8, "O_O_bonds": 0}, "structure_from_the_learned_potentials": {"cell_angstrom": [10.5, 10.5, 29.0], "elements": "O Si O Si O O O Si Si Si Si O O O O O O O Si O O O O O O O O Si Si O O O Si Si Si Si O O O O O Si O Si Si O O Si O O O Si Si Si O O Si O O O O O O O O O O Si Si O O Si O O O O Hf O Hf O Hf O O O O O O O Hf O O O O Hf O Hf Hf Hf Hf Hf O O O O O O O O Hf Hf O O O O O O O O Hf Hf O O Hf O Hf O O Hf O Hf O Hf O O Hf O Hf O Hf Hf O Hf O O Lu O O O O Lu O Lu Rb Rb O Lu Lu O O Lu O O", "tags": "111000110111011110001100110111010010110011110001111000000001000001000001122112111111121221121221221122221211112111222112122222222112112122121122111111111111111111", "positions_angstrom": [[8.757, 3.679, 11.667], [1.364, 0.876, 12.083], [6.168, 2.779, 9.405], [8.991, 2.382, 6.387], [5.299, 9.043, 7.286], [9.316, 6.219, 5.301], [3.471, 5.936, 11.487], [8.905, 2.038, 11.689], [4.609, 7.704, 7.869], [2.41, 4.652, 11.484], [5.85, 4.258, 9.994], [1.575, 9.778, 9.266], [9.418, 9.768, 7.649], [0.442, 4.281, 14.6], [6.993, 5.291, 9.557], [4.102, 8.261, 12.086], [4.514, 4.997, 9.439], [3.86, 3.095, 8.175], [1.38, 1.75, 6.746], [6.755, 5.609, 5.294], [1.014, 9.759, 11.902], [4.492, 7.716, 9.498], [10.026, 8.776, 5.3], [5.055, 3.831, 6.035], [2.947, 3.625, 12.531], [8.297, 1.443, 10.254], [8.08, 2.36, 7.741], [3.57, 7.454, 10.824], [8.729, 5.298, 11.724], [7.244, 5.949, 12.094], [10.437, 7.407, 7.499], [8.079, 1.36, 12.871], [5.292, 5.45, 5.967], [2.692, 6.386, 6.318], [2.471, 0.61, 9.334], [8.342, 5.941, 8.927], [5.032, 5.46, 13.778], [9.316, 5.762, 10.248], [0.071, 2.704, 6.66], [8.96, 0.892, 5.683], [2.097, 4.263, 9.924], [0.448, 5.541, 13.553], [9.417, 5.886, 13.113], [1.038, 8.939, 10.521], [9.948, 10.167, 6.151], [8.339, 5.241, 7.486], [8.464, 3.611, 5.468], [7.32, 1.722, 8.999], [10.494, 1.698, 11.716], [1.976, 7.64, 10.549], [1.904, 1.178, 13.536], [4.161, 2.634, 6.653], [5.199, 0.071, 7.801], [8.218, 5.172, 5.867], [0.951, 0.298, 6.148], [2.693, 2.35, 5.981], [10.4, 7.28, 5.868], [2.547, 5.174, 7.411], [3.906, 0.121, 8.78], [10.044, 8.567, 10.039], [8.208, 7.57, 8.768], [5.4, 6.366, 7.334], [3.919, 6.022, 5.284], [6.625, 0.3, 8.509], [1.715, 1.569, 8.31], [2.446, 1.166, 10.848], [4.995, 1.237, 6.675], [9.597, 8.398, 8.499], [3.162, 4.442, 8.739], [3.12, 7.67, 7.212], [1.366, 6.71, 5.467], [6.237, 4.887, 12.869], [0.242, 0.965, 17.916], [1.997, 9.778, 23.712], [1.998, 6.28, 23.716], [10.092, 8.825, 17.756], [4.554, 4.492, 19.478], [1.995, 2.778, 23.712], [6.584, 6.277, 18.115], [8.165, 4.779, 18.162], [4.334, 1.159, 19.65], [4.303, 7.558, 15.274], [2.566, 0.671, 18.965], [5.831, 5.989, 19.989], [5.406, 1.171, 17.922], [4.402, 4.53, 21.702], [7.143, 4.074, 13.931], [9.652, 4.536, 21.701], [3.148, 8.029, 23.288], [5.397, 10.001, 20.071], [1.846, 7.409, 17.475], [9.655, 8.028, 21.703], [10.446, 6.262, 19.953], [3.144, 1.028, 23.285], [6.923, 1.031, 21.899], [3.846, 7.828, 17.061], [0.562, 9.778, 22.182], [5.813, 6.28, 22.187], [1.092, 5.863, 16.444], [9.598, 8.124, 19.573], [9.648, 1.035, 21.7], [1.677, 4.53, 21.898], [9.688, 9.782, 23.65], [9.686, 2.783, 23.652], [0.394, 2.741, 19.986], [9.69, 6.28, 23.658], [7.897, 7.59, 18.728], [0.628, 4.324, 17.83], [1.313, 9.724, 18.051], [9.725, 4.42, 19.469], [6.927, 4.531, 21.896], [7.756, 2.774, 16.226], [8.434, 2.741, 19.652], [5.716, 8.148, 17.646], [4.398, 1.03, 21.702], [7.249, 6.28, 23.715], [4.439, 9.781, 23.66], [4.273, 5.91, 17.823], [7.1, 2.611, 18.124], [8.394, 1.03, 23.284], [2.437, 2.16, 16.452], [4.439, 6.278, 23.656], [8.398, 8.029, 23.286], [1.682, 8.029, 21.896], [3.144, 4.528, 23.286], [7.246, 2.782, 23.713], [6.929, 8.028, 21.898], [5.809, 2.781, 22.186], [7.248, 9.779, 23.713], [9.436, 0.939, 19.556], [9.753, 6.268, 16.117], [5.81, 9.779, 22.187], [5.588, 3.979, 17.738], [0.551, 9.679, 19.992], [0.559, 2.78, 22.183], [4.735, 2.874, 15.145], [8.396, 4.53, 23.286], [1.673, 1.029, 21.896], [1.612, 2.474, 18.207], [0.561, 6.281, 22.186], [5.665, 2.813, 20.023], [4.854, 4.762, 15.861], [4.404, 8.036, 21.705], [4.436, 2.78, 23.654], [2.341, 3.034, 14.464], [1.305, 6.713, 14.277], [2.888, 5.03, 15.584], [1.022, 5.256, 12.063], [3.139, 3.117, 19.337], [8.408, 4.732, 15.642], [8.001, 0.792, 18.092], [6.839, 9.626, 18.671], [6.83, 9.136, 11.236], [8.21, 8.603, 15.515], [5.905, 0.222, 15.142], [3.409, 6.887, 13.613], [6.812, 1.927, 14.485], [3.047, 9.683, 16.898], [5.716, 4.01, 11.593], [4.25, 0.849, 16.158], [6.639, 5.842, 16.099], [8.434, 9.76, 20.08]]}, "structure_after_r2SCAN": {"cell_angstrom": [10.5, 10.5, 29.0], "elements": "O Si O Si O O O Si Si Si Si O O O O O O O Si O O O O O O O O Si Si O O O Si Si Si Si O O O O O Si O Si Si O O Si O O O Si Si Si O O Si O O O O O O O O O O Si Si O O Si O O O O Hf O Hf O Hf O O O O O O O Hf O O O O Hf O Hf Hf Hf Hf Hf O O O O O O O O Hf Hf O O O O O O O O Hf Hf O O Hf O Hf O O Hf O Hf O Hf O O Hf O Hf O Hf Hf O Hf O O Lu O O O O Lu O Lu Rb Rb O Lu Lu O O Lu O O", "tags": "111000110111011110001100110111010010110011110001111000000001000001000001122112111111121221121221221122221211112111222112122222222112112122121122111111111111111111", "positions_angstrom": [[8.935, 3.718, 11.605], [1.401, 0.881, 12.047], [6.15, 2.754, 9.391], [8.991, 2.382, 6.387], [5.299, 9.043, 7.286], [9.316, 6.219, 5.301], [3.543, 5.942, 11.512], [9.016, 2.086, 11.615], [4.609, 7.704, 7.869], [2.524, 4.624, 11.469], [5.88, 4.239, 9.987], [1.586, 9.775, 9.273], [9.418, 9.768, 7.649], [0.586, 4.275, 14.536], [7.011, 5.268, 9.541], [4.094, 8.284, 12.115], [4.526, 4.967, 9.458], [3.86, 3.095, 8.175], [1.38, 1.75, 6.746], [6.755, 5.609, 5.294], [1.012, 9.761, 11.906], [4.466, 7.708, 9.496], [10.026, 8.776, 5.3], [5.055, 3.831, 6.035], [3.116, 3.56, 12.452], [8.309, 1.484, 10.24], [8.08, 2.36, 7.741], [3.587, 7.46, 10.846], [8.889, 5.334, 11.681], [7.407, 5.964, 12.027], [10.437, 7.407, 7.499], [8.254, 1.418, 12.846], [5.292, 5.45, 5.967], [2.692, 6.386, 6.318], [2.479, 0.605, 9.327], [8.342, 5.941, 8.927], [5.258, 5.467, 13.726], [9.401, 5.766, 10.174], [0.071, 2.704, 6.66], [8.96, 0.892, 5.683], [2.116, 4.266, 9.927], [0.611, 5.555, 13.53], [9.589, 5.952, 13.074], [1.049, 8.929, 10.521], [9.948, 10.167, 6.151], [8.339, 5.241, 7.486], [8.464, 3.611, 5.468], [7.321, 1.715, 8.992], [10.588, 1.707, 11.554], [1.994, 7.636, 10.579], [1.857, 1.203, 13.525], [4.161, 2.634, 6.653], [5.199, 0.071, 7.801], [8.218, 5.172, 5.867], [0.951, 0.298, 6.148], [2.693, 2.35, 5.981], [10.4, 7.28, 5.868], [2.547, 5.174, 7.411], [3.906, 0.121, 8.78], [10.07, 8.553, 10.029], [8.208, 7.57, 8.768], [5.4, 6.366, 7.334], [3.919, 6.022, 5.284], [6.625, 0.3, 8.509], [1.715, 1.569, 8.31], [2.533, 1.119, 10.854], [4.995, 1.237, 6.675], [9.597, 8.398, 8.499], [3.162, 4.442, 8.739], [3.12, 7.67, 7.212], [1.366, 6.71, 5.467], [6.446, 4.896, 12.819], [0.699, 0.993, 17.86], [2.534, 9.759, 23.594], [2.535, 6.261, 23.598], [10.482, 8.921, 17.626], [4.985, 4.498, 19.404], [2.532, 2.758, 23.594], [7.124, 6.238, 18.042], [8.648, 4.732, 18.054], [4.872, 1.137, 19.527], [4.581, 7.168, 15.447], [3.12, 0.63, 18.763], [6.312, 5.967, 19.869], [5.875, 1.213, 17.75], [4.939, 4.511, 21.585], [7.419, 4.107, 13.832], [10.188, 4.517, 21.584], [3.684, 8.01, 23.17], [5.973, 10.006, 19.923], [2.179, 7.458, 17.496], [10.192, 8.009, 21.585], [10.963, 6.237, 19.836], [3.681, 1.009, 23.167], [7.46, 1.012, 21.781], [4.231, 7.784, 17.177], [1.098, 9.759, 22.065], [6.349, 6.261, 22.069], [1.458, 5.873, 16.482], [10.133, 8.105, 19.462], [10.185, 1.016, 21.582], [2.214, 4.511, 21.78], [10.225, 9.763, 23.533], [10.223, 2.763, 23.534], [0.886, 2.732, 19.894], [10.227, 6.261, 23.54], [8.432, 7.514, 18.674], [1.091, 4.303, 17.775], [1.751, 9.732, 17.926], [10.205, 4.399, 19.394], [7.464, 4.512, 21.779], [8.138, 2.786, 16.139], [8.914, 2.746, 19.586], [6.118, 8.048, 17.67], [4.935, 1.01, 21.584], [7.786, 6.26, 23.598], [4.976, 9.762, 23.542], [4.405, 5.801, 17.828], [7.548, 2.65, 18.064], [8.93, 1.011, 23.166], [2.742, 2.112, 16.33], [4.976, 6.258, 23.538], [8.935, 8.01, 23.169], [2.219, 8.01, 21.778], [3.681, 4.508, 23.168], [7.782, 2.763, 23.596], [7.466, 8.009, 21.78], [6.345, 2.762, 22.068], [7.785, 9.759, 23.595], [9.889, 0.943, 19.464], [10.131, 6.28, 16.105], [6.347, 9.76, 22.069], [6.049, 4.082, 17.687], [1.102, 9.629, 19.868], [1.096, 2.761, 22.065], [5.045, 2.997, 15.176], [8.933, 4.511, 23.168], [2.21, 1.01, 21.778], [2.091, 2.459, 18.158], [1.098, 6.262, 22.069], [6.168, 2.793, 19.901], [5.118, 4.891, 15.87], [4.941, 8.016, 21.587], [4.972, 2.76, 23.537], [2.52, 3.052, 14.424], [1.494, 6.75, 14.195], [3.066, 4.993, 15.456], [1.138, 5.194, 12.053], [3.638, 3.048, 19.273], [8.764, 4.747, 15.534], [8.45, 0.825, 18.023], [7.404, 9.546, 18.517], [6.253, 9.98, 11.982], [9.955, 8.841, 14.793], [5.915, 0.316, 14.67], [3.626, 6.848, 13.664], [7.038, 2.049, 14.476], [3.445, 9.596, 16.692], [5.855, 3.998, 11.59], [4.562, 0.888, 16.103], [6.984, 5.82, 16.032], [8.956, 9.725, 19.972]]}, "run_times": ["melt and quench of 2 cells with the learned potential PET-MAD, 64 runs (162 atoms): 2,003 to 5,338 s each on 4 vCPUs (AMD EPYC, Intel Xeon).", "r²SCAN relaxation, 128 runs (162 atoms): 145 to 901 s each on 16 vCPUs (AMD EPYC, Intel Xeon).", "HSE06 single point, 4 runs (162 atoms): 586 to 920 s each on 16 vCPUs (AMD EPYC, Intel Xeon)."]}